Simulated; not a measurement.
{"formula": "Cr2MnC2", "space_group": "Cmcm", "property": "a calculation that gave no result", "of": {"calculation": "magnetocrystalline anisotropy", "settings": {"functional": "r2SCAN", "self-consistent": false}}, "method": {"name": "magnetocrystalline anisotropy, for the crystal as relaxed in r²SCAN", "program": "dft"}, "notes": ["The remaining notes are on the crystal's structure and ground state.", "r²SCAN puts the magnetic metals Cr, Fe and Co too low in energy beside many of their compounds, so one that has been made can seem unstable, most of all where that element is among its competing phases.", "r²SCAN can give a metal moments that are too large, or that the real one lacks, and can choose the wrong order."], "structure": {"cell": {"a": 2.821, "b": 9.155, "c": 7.039}, "sites": [["Cr", "8f", 0, 0.3599, 0.0718], ["Mn", "4c", 0, 0.1017, 0.25], ["C", "4a", 0, 0, 0], ["C", "4c", 0, 0.7456, 0.25]], "relaxed_in": "r²SCAN", "starting_structure": "a calculated one from the Alexandria database"}, "ground_state": {"method": "r²SCAN", "program": "dft", "energy_above_hull_meV_per_atom": 68, "magnetic_order": "antiferromagnetic"}, "notes_on_the_results": {"notes": ["The anisotropy is not settled, since the spins' response to spin–orbit coupling comes out unstable. An unstable response may be the method's fault, or the calculated collinear order may be no minimum."]}, "run_times": {"this_calculation": ["r²SCAN single point with force-theorem magnetic anisotropy, stopped by an error, 3 runs (20 atoms, 216 k-points, spin-polarised): 75 s to 2.1 min each on 16 vCPUs, summing to 5.3 min."]}}